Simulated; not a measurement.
{"step": "Al(C2H5)(hfac)* → Al(hfac)* + C2H5*", "abbreviations": {"hfac": "hexafluoroacetylacetonate, C5HO2F6"}, "face": "η₂-CuAl(001)", "about": "Part of a network of reactions for the thermal atomic layer deposition of CuAl on itself. The slab was cut from the crystal at rev-vdW-DF2's lattice (a = 12.064, b = 4.085, c = 6.914 Å), and is 11.3 Å thick, with its lowest 70% of atoms held and Al and Cu outermost. That cell is monoclinic, with β = 124.9°. In rev-vdW-DF2 it had the lowest surface energy of 43 endings of 6 low-index faces that aren't polar, each in its smallest cell, at chemical potentials midway between those of the film's equilibria with its two neighbouring solids. In rev-vdW-DF2's tests of this slab with Cl, CO and an adatom, a finer k-mesh than the energies' moved an energy of adsorption by up to 0.02 eV (1.6%), a wider cell (where the site was the same) by 0.01 eV (1.1%), and more held layers by 0.05 eV (3.6%), where the percentages are of those energies' mean size. The film is taken to be this form of the crystal, though it may grow in another, or be amorphous.", "method": "Plane-wave PAW DFT in our DFT code. rev-vdW-DF2 made the structures and vibrations, from starts that learned potentials proposed, and r²SCAN+rVV10, optB88-vdW and RPBE are single points on those structures. optB88-vdW is close kin to rev-vdW-DF2, so their agreement shows little, and RPBE has no dispersion, so it binds large fragments too weakly. A star marks what is adsorbed. Each fragment is alone in its cell on a clean face, where a film that grows is crowded and rough. Energies are electronic, with no zero-point energy unless they say so. The slab is Al72Cu66, with its lowest 96 atoms held, in a cell of 1.48 nm² by 30 Å, with a dipole correction. Its k-mesh is 2×2 shifted for structures and 3×3 shifted for energies, which are extrapolated from a Gaussian smearing of 0.2 eV. Each energy had a search for lower electronic states. rev-vdW-DF2's also tested for a magnet, and the other methods have spin only where it found one. Wavenumbers are with the slab held still, so by the reduced mass the stretch of a bond to one of its atoms is too low, by up to about half where that atom is much the lighter. Reactants and products are each at their lowest found, and apart, from runs that aren't among those timed here. Atoms count as bonded within 1.22 times the sum of their covalent radii plus 0.1 Å, and hollows of different stacking aren't told apart.", "search": "The learned potential PET-MAD began 18 scans and 40 guesses with the bonds half made, and refined the lowest, which it also tried at 24 other places. Another learned potential climbed from 32 copies of the lowest tops. DFT tried 3 of the lowest paths, and a lower one may exist. Moves between sites and conformers are taken to be faster than the step. One calculator jumped between all these structures, which is the likely cause of any warning on its trajectory's energy.", "known_errors": ["Against 15 barriers of small molecules on Ru, Rh, Ir and NiAl, derived from measurements (three are those of functionals that match molecular beams, one of them RPBE), the mean absolute error was 0.41 eV (46% of the mean size) in rev-vdW-DF2, 0.50 (55%) in r²SCAN+rVV10, 0.35 (39%) in optB88-vdW and 0.16 (18%) in RPBE. On average rev-vdW-DF2 put the 7 from the gas 0.56 eV (77%) too low, the 5 splittings on the surface 0.29 eV (31%) too low and the 3 recombinations 0.28 eV (22%) too high. In rev-vdW-DF2, 29 differences between them of over 0.2 eV (0.87 on average) were 58% off, and 86% had the right sign. So rev-vdW-DF2 missed our pass mark (0.2 eV and 25%, with differences under 50% off and 85% right in sign). RPBE met it. Trends between faces are barely tested. No measured case had a halogen, a precursor or a large ligand, or was on Mo or a silicide.", "In all 26 whole reactions that were checked against tabulated enthalpies (of metal halides, carbonyls and RuO₄), all four methods put the way from the gaseous precursor to the film too far uphill, by a mean 1.6 to 1.9 eV a molecule (47% to 57% of the mean size). Their spread doesn't show this error, and how it's shared among the steps is unknown.", "A random 162 steps were searched again on PET-MAD alone, about three times as hard and from another seed. In rev-vdW-DF2 its top was over 0.1 eV lower (about 14% of a typical barrier) in 24, and that much higher in 11. Only 10 of the lower ones were converged saddles that lead to the products, and those were at most 0.5 eV lower.", "As a test of the program alone, VASP made r²SCAN+rVV10 single points on the same structures for 1099 steps of smaller fragments without spin. Its barriers differed from our DFT code's by a mean 0.004 eV (0.6% of their mean size), and by at most 0.03."], "outcome": "The top is a saddle that was converged on DFT's forces, with a negative curvature along its mode. DFT relaxations from its two sides gave the structures before and after it. Those could stop at 0.05 eV/Å, so either may be a shelf and no true minimum.", "top_above_the_reactants_eV": {"r²SCAN+rVV10": 1.67, "optB88-vdW": 1.61, "RPBE": 1.72}, "reaction_energy_eV": {"rev-vdW-DF2": 0.56, "r²SCAN+rVV10": 0.78, "optB88-vdW": 0.57, "RPBE": 0.66, "range": "0.22 eV, 34% of their mean size (0.22 eV without RPBE)", "signs": "agree"}, "rates": {"about": "By transition-state theory, at kT/h over the highest in free energy of the top and the two sides, with no tunnelling, diffusion or count of equivalent paths. Where two fragments meet, a constant is per site, and is to be multiplied by both coverages. The adsorbate's atoms vibrate harmonically on a rigid slab, with imaginary modes and those under 50 cm⁻¹ raised to that, which understates the entropy of what is loosely bound.", "°C": [200, 300, 400], "forward": {"rev-vdW-DF2_zero_point_change_to_the_top_eV": -0.06, "rev-vdW-DF2_prefactor_over_the_top_at_300_°C_per_s": "1.7e+12", "log10_rate_constant_per_s": {"rev-vdW-DF2": [-4.0, -1.1, 0.9], "r²SCAN+rVV10": [-4.9, -1.9, 0.2], "optB88-vdW": [-4.3, -1.4, 0.7], "RPBE": [-5.5, -2.3, -0.1], "range": [1.5, 1.2, 1.0], "range_without_RPBE": [0.9, 0.8, 0.7]}}, "backward": {"rev-vdW-DF2_zero_point_change_to_the_top_eV": -0.02, "rev-vdW-DF2_prefactor_over_the_top_at_300_°C_per_s": "1.2e+12", "log10_rate_constant_per_s": {"rev-vdW-DF2": [1.4, 3.3, 4.6], "r²SCAN+rVV10": [2.9, 4.5, 5.6], "optB88-vdW": [1.2, 3.1, 4.4], "RPBE": [1.0, 2.9, 4.3], "range": [1.9, 1.6, 1.3], "range_without_RPBE": [1.7, 1.4, 1.2]}}}, "in_rev-vdW-DF2": {"apart": {"Al(C2H5)(hfac)*": "Al to 2 Al and 1 Cu; O to 1 Al (×2); C to 1 Al", "Al(hfac)*": "Al to 1 Al and 1 Cu; O to 1 Al (×2); C to 1 Al", "C2H5*": "C to 1 Al"}, "along_the_path": {"before": {"eV_against_the_top_on_the_structures_mesh": -1.57, "parting_Al1–C2_Å": 1.96, "bonded": "Al to 2 Al and 1 Cu; O to 1 Al (×2); C to 1 Al"}, "top": {"eV_against_the_top_on_the_structures_mesh": 0.0, "parting_Al1–C2_Å": 2.26, "bonded": "Al to 3 Al and 1 Cu; C to 1 Al (×2); O to 1 Al (×2)"}, "after": {"eV_against_the_top_on_the_structures_mesh": -0.78, "parting_Al1–C2_Å": 3.65, "bonded": "Al to 2 Al and 1 Cu; C to 1 Al (×2); O to 1 Al (×2)"}}, "at_the_top": {"bonds_to_the_slab_Å": {"Al1–Cu(s)": [2.25], "Al1–Al(s)": [2.68, 2.83, 2.94], "C2–Al(s)": [2.28], "O9–Al(s)": [2.02], "C10–Al(s)": [2.22], "O14–Al(s)": [1.99]}, "own_bonds_Å": {"Al1–C2": 2.26, "C2–C5": 1.54, "Al1–O9": 1.9, "O9–C10": 1.47, "C10–C11": 1.47, "C11–C13": 1.34, "Al1–O14": 1.85, "C13–O14": 1.39, "C13–C15": 1.5, "C15–F16": 1.38, "C15–F17": 1.35, "C15–F18": 1.36, "C10–C19": 1.52, "C19–F20": 1.36, "C19–F21": 1.36, "C19–F22": 1.36}, "bader_charge_e": -1.36, "bader_charges_e": {"Al1": 2.12, "C2": -0.72, "C5": 0.03, "O9": -1.38, "C10": -0.01, "C11": -0.01, "C13": 0.47, "O14": -1.44, "C15": 1.71, "F16": -0.65, "F17": -0.63, "F18": -0.62, "C19": 1.69, "F20": -0.64, "F21": -0.66, "F22": -0.62}, "work_function_eV": {"clean": 4.1, "with_it": 4.1}, "d_band_centre_of_the_bonded_atoms_when_clean_eV": -3.42, "largest_move_of_a_slab_atom_Å": 0.52, "wavenumbers_cm-1": "181i 40 44 49 63 77 80 87 100 114 132 150 157 187 200 229 237 264 275 284 315 349 360 378 386 395 424 482 499 506 519 581 591 624 643 672 719 750 821 849 850 925 938 978 984 1029 1046 1076 1098 1137 1160 1174 1181 1275 1295 1358 1366 1430 1447 1648 2572 2914 2929 2984 3015 3101", "structure_Å": "Al1 0.00 0.00 1.78; C2 2.09 -0.41 2.54; H3 2.88 0.36 2.48; H4 1.40 0.14 3.25; C5 2.56 -1.67 3.28; H6 3.45 -2.09 2.79; H7 2.82 -1.47 4.34; H8 1.79 -2.46 3.26; O9 -1.74 0.74 1.93; C10 -2.96 -0.05 2.17; C11 -2.74 -1.32 2.87; H12 -3.57 -1.69 3.48; C13 -1.65 -2.10 2.76; O14 -0.57 -1.75 1.96; C15 -1.50 -3.43 3.42; F16 -1.34 -4.44 2.50; F17 -2.56 -3.75 4.18; F18 -0.39 -3.48 4.21; C19 -3.86 0.84 3.00; F20 -5.09 0.29 3.17; F21 -4.03 2.07 2.45; F22 -3.37 1.07 4.25; Al(s) 2.26 -0.86 0.31; Cu(s) 0.34 0.53 -0.39; Al(s) -0.36 -1.96 -0.01; Al(s) -1.71 1.85 0.25; Al(s) -3.83 -0.78 0.27"}}, "notes": ["Whatever has over nine atoms other than H is in a wider cell than the rest. Each energy is taken against its own cell's clean slab."], "run_times": ["a search for a fragment's poses with the learned potential PET-MAD (160 atoms): 1,475 s on 16 vCPUs (AMD EPYC).", "a search for a step's saddles with the learned potential PET-MAD (160 atoms): 5,126 s on 16 vCPUs (Intel Xeon).", "rev-vdW-DF2 search for a saddle and its ends in our DFT code, with the learned potential PET-MAD choosing the steps, 2 runs (160 atoms): 1,381 to 2,089 s each on 16 vCPUs (AMD EPYC).", "rev-vdW-DF2 relaxation of a slab in our DFT code (138 atoms): 83 s on 16 vCPUs (AMD EPYC).", "rev-vdW-DF2 single point on a slab in our DFT code, with a search for lower electronic states, 2 runs (138 atoms): 58 to 892 s each on 16 vCPUs (AMD EPYC, Intel Xeon).", "r²SCAN+rVV10 single point on a slab in our DFT code, with a search for lower electronic states, 2 runs (138 to 160 atoms): 311 to 418 s each on 16 vCPUs (AMD EPYC).", "optB88-vdW single point on a slab in our DFT code, with a search for lower electronic states, 2 runs (138 to 160 atoms): 108 to 238 s each on 16 vCPUs (AMD EPYC, Intel Xeon).", "RPBE single point on a slab in our DFT code, with a search for lower electronic states, 2 runs (138 to 160 atoms): 88 to 166 s each on 16 vCPUs (AMD EPYC, Intel Xeon).", "searches for saddles and their ends with a learned potential, and not DFT (160 atoms): 21 s on one shared H100.", "a run of our DFT code that needed more memory (160 atoms): 770 s on 16 vCPUs (AMD EPYC).", "rev-vdW-DF2 single point on a slab in our DFT code, with a search for lower electronic states (160 atoms): 402 s on 32 vCPUs (AMD EPYC).", "rev-vdW-DF2 force constants of an adsorbate by finite differences in our DFT code, 4 runs (160 atoms): 1,143 to 1,756 s each on 16 vCPUs (AMD EPYC, Intel Xeon)."]}